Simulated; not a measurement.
{"formula": "Sc3NiPt2In3", "space_group": "P-62m", "property": "electron–phonon coupling and superconductivity", "method": {"name": "Harmonic phonons and their coupling to the electrons by linear response in r²SCAN, without spin–orbit coupling, and then the isotropic Eliashberg equations, with an assumed μ* of 0.13, the conventional value (arXiv:cond-mat/9604124), which we take at the phonons' root mean square energy", "program": "dft", "known_error": "In our tests on 39 superconductors it gave 0.3 to 5.5 times the measured transition temperature, and typically 1.3 times, on 20 its λ was typically 1.5 times the value inferred from experiment, and a few metals that hardly superconduct, or don't, got transitions of up to 12 K."}, "notes": ["The mesh of phonons stands for a supercell 14 Å wide. The electrons' smearing of 0.4 eV, with which the phonons were calculated, can hide a weak charge-density wave. For the sums over the Fermi surface, the phonons and their coupling were interpolated onto a much denser mesh.", "Our own script gets the gap at 0 K, which is Δ and not 2Δ, from the isotropic transition by Mitrović's fit, the coherence length from that gap, and the penetration depth from λ and the plasma energy, as means over directions for a crystal without defects."], "caution": "Some of these results are doubtful; see the notes after them.", "values": {"electron_phonon_coupling_lambda": 0.55, "lambda_by_the_element_that_moves": {"Sc": 0.17, "Ni": 0.06, "Pt": 0.13, "In": 0.18}, "three_lowest_branches_share_of_lambda_percent": 27, "most_strongly_coupled_share_of_the_zone_that_gives_half_of_lambda_percent": 42, "superconducting_temperature_K": 1.4, "superconducting_temperature_at_other_mu_star_K": {"0.10": 2.3, "0.16": 0.8}, "superconducting_temperature_anisotropic_K": 1.7, "superconducting_temperature_by_mcmillans_formula_K": 1.7, "superconducting_temperature_by_allen_and_dynes_formula_K": 1.7, "superconducting_gap_meV": 0.22, "gap_spread_percent": 60, "london_penetration_depth_nm": 62, "coherence_length_nm": 240, "sommerfeld_coefficient_with_phonon_enhancement_mJ_per_K2_per_mol_of_formula_units": 26, "states_of_both_spins_at_fermi_level_per_eV_per_atom": 0.78, "plasma_energy_eV": 4.0, "root_mean_square_fermi_speed_1e6_m_per_s": 0.38, "coupling_weighted_logarithmic_mean_phonon_energy_meV": 13, "coupling_weighted_root_mean_square_phonon_energy_meV": 17, "lambda_times_mean_square_phonon_energy_meV2": 160, "phonon_energy_below_which_half_of_lambda_lies_meV": 14, "highest_phonon_energy_meV": 30}, "structure": {"cell": {"a": 7.531, "c": 3.413}, "sites": [["Sc", "3f", 0.4042, 0, 0], ["Ni", "1a", 0, 0, 0], ["Pt", "2d", "1/3", "2/3", 0.5], ["In", "3g", 0.7416, 0, 0.5]], "relaxed_in": "r²SCAN", "starting_structure": "a guess, made by putting other elements into another crystal's structure, and relaxing or resizing it with learned potentials"}, "ground_state": {"method": "r²SCAN", "program": "dft", "energy_above_hull_meV_per_atom": 0, "magnetic_order": "none"}, "notes_on_the_results": {"notes": ["The density of states is averaged over much less than 0.1 eV, and a mean over that range differs from it.", "The anisotropic transition temperature is from equations that let the gap vary over the Fermi surface, and follow the density of states away from the Fermi level. At a quarter of that temperature, the middle 90% of the states at the Fermi level have gaps of 0.16 to 0.32 meV, a spread of 60% of their mean.", "With an eighth of the points on the mesh for the Fermi surface, λ comes out 1% higher, and the transition within 0.1 K. The full mesh's density of states is within 3% of the converged one. The phonons' own mesh wasn't refined.", "The Fermi level lies on a narrow peak, where the density of states is 30% above its mean over about 0.2 eV either way. The smeared phonons don't feel that peak, and scattering would wash it out, so λ may be too high. Spin fluctuations are left out, and if they are strong here they would lower the transition, or remove it. Spin–orbit coupling is left out, which may matter with Pt."]}, "run_times": {"this_property": ["r²SCAN single point, 2 runs (9 atoms): 10 s (63 k-points) and 41 s (686 k-points) on 4 vCPUs (Intel Xeon).", "r²SCAN relaxation (9 atoms, 275 k-points, 6 steps): 34 s on 4 vCPUs (Intel Xeon).", "r²SCAN relaxation (9 atoms, 686 k-points, 5 steps): 20 s on 16 vCPUs (Intel Xeon).", "r²SCAN DFPT electron–phonon coupling with its ground state, Boltzmann resistivity and Eliashberg equations (9 atoms, 128 k-points, 16-point q-mesh, 3,456-point fine k- and q-mesh): 15 min on 60 vCPUs (Intel Xeon).", "Together these used 15 vCPU-hours."]}}